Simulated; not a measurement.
{"formula": "InHF", "space_group": "C2/m", "property": "band gap", "method": {"name": "HSE06, without phonons or spin–orbit coupling, but for the values that name the coupling", "program": "dft", "known_error": "In our tests HSE06 closed several narrow gaps, of up to 0.3 eV, and an optical one of 0.75 eV. A zero can also be false where the real crystal has a lower symmetry."}, "notes": ["The calculation keeps the crystal's symmetry, so it could miss a gap that needs orbitals or charges to order, or atoms to pair."], "values": {"band_gap_eV": 0.0, "band_gap_with_spin_orbit_eV": 0.0}, "structure": {"cell": {"a": 9.934, "b": 3.868, "c": 5.391, "beta": 116.35}, "sites": [["In", "4i", 0.1731, 0, 0.6619], ["H", "4g", 0, 0.0966, 0], ["F", "4i", 0.3485, 0, 0.1067]], "relaxed_in": "r²SCAN+rVV10", "starting_structure": "a calculated one from the Alexandria database"}, "ground_state": {"method": "r²SCAN+rVV10", "program": "dft", "energy_above_hull_meV_per_atom": 79, "band_gap_eV": 0.0, "magnetic_order": "none"}, "notes_on_the_results": {"notes": ["When HSE06 is made self-consistent with spin–orbit coupling, there is still no gap.", "The remaining notes are on the crystal's structure and ground state.", "The crystal's relaxation began in space group P-1 with 6 atoms in the primitive cell, and ended within 0.03 Å of the higher symmetry of space group C2/m."]}, "run_times": {"this_property": ["HSE06 single point with band energies (6 atoms, 175 k-points, bands at 4 k-points): 11 s on 16 vCPUs (Intel Xeon).", "r²SCAN+SOC single point with band energies (6 atoms, 336 k-points, with a search for the band edges over many further k-points): 16 s on 16 vCPUs (Intel Xeon).", "HSE06+SOC single point with band energies (6 atoms, 175 k-points, bands at 3 k-points): 1.9 min on 16 vCPUs (Intel Xeon).", "r²SCAN single point (6 atoms, 120 k-points): 9 s on 4 vCPUs (Intel Xeon).", "r²SCAN single point (6 atoms, 1,100 k-points): 16 s on 16 vCPUs (Intel Xeon).", "r²SCAN single point with band energies, 3 runs (6 atoms, 560 k-points): from 6 s (bands at 37 k-points) to 25 s (bands at 4,405 k-points) on 16 vCPUs (Intel Xeon), summing to 40 s.", "r²SCAN single point with band energies (6 atoms, 560 k-points, bands at 15 k-points): 16 s on 4 vCPUs (Intel Xeon).", "Together these used 54 vCPU-minutes."]}}